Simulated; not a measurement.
{"property": "capture of carriers at a defect's level", "host": "Hf₀.₅Zr₀.₅O₂ in hafnia's polar orthorhombic form, with Hf and Zr in alternate (001) planes", "formula": "HfZrO4", "space_group": "Pc", "defect": "Sr on a site of Hf next to Ta on a site of Hf", "symbol": "Sr_Hf–Ta_Hf", "level": "(-1/-2)", "series": ["Capture at the levels of Sr_Hf–Ta_Hf in Hf₀.₅Zr₀.₅O₂ in hafnia's polar orthorhombic form, with Hf and Zr in alternate (001) planes", "Capture at the (-1/-2) level of Sr_Hf in Hf₀.₅Zr₀.₅O₂ in hafnia's polar orthorhombic form, with Hf and Zr in alternate (001) planes, alone and with a neighbouring defect", "Capture at the (-1/-2) level of Ta_Hf in Hf₀.₅Zr₀.₅O₂ in hafnia's polar orthorhombic form, with Hf and Zr in alternate (001) planes, alone and with a neighbouring defect"], "method": "Every value is calculated by DFT, and not measured, in our plane-wave PAW DFT code. Each is under its method's name: the screened hybrid HSE06; DD-r²SCAN, which is r²SCAN with a share of 1/ε∞ = 0.205 of unscreened exact exchange; the middle-range hybrid HISS; or plain r²SCAN, whose gap is too narrow. The cell has 144 sites, on r²SCAN's lattice, with one mean-value k-point and smooth cutoffs centred on 510 eV (HSE06 and HISS) and 540 eV (DD-r²SCAN and r²SCAN). Each charge's start came from a search of many sites, shapes and spins in r²SCAN and HSE06, on an earlier build. HSE06 relaxed those starts. To find two states that a downhill path joins, one charge's structure is then given the other charge and relaxed. Each method relaxed both states at those spins, and followed each along the line through the minima, with closed shells kept unpolarised. Lower electronic states were searched for at both minima's structures, and not at the other points. The points take a looser SCF tolerance than the default, which moved a test's energy by under 0.2 meV. Where the carrier leaves its orbital on the defect, the difference of the two curves is extended as a straight line. Levels have Kumagai and Oba's correction (Phys. Rev. B 89, 195205), and count from that method's own band edges. The ions beyond the cell are added, as a second vibration that a point charge displaces, to the relaxation energies, Huang–Rhys factors, light, barriers and cross-sections. Cross-sections follow Alkauskas, Yan and Van de Walle (Phys. Rev. B 90, 075202), on each method's anharmonic curves. All take HSE06's electron–phonon coupling with the bands within 26 meV of the edge, uncorrected for the cell's charge, and a point charge's Sommerfeld factor at HSE06's harmonic mean mass. That analysis is by our own code. There is no spin–orbit coupling, dispersion term, vibrational entropy or narrowing of the gap by vibrations.", "lab_check": {"result": "This kind missed most of the marks that were set before it was compared with measurements. Only its levels passed. The figures are HSE06's, mostly for Si, Ge and GaN, and no gate oxide or silicon nitride was checked.", "levels": "Passed in HSE06 and DD-r²SCAN, and missed in the other two. 55 of 57 were found, and missed by 0.13 eV on average (10% of the gap), and by up to 0.67. DD-r²SCAN's missed by 0.13, HISS's by 0.18 and r²SCAN's by 0.28. Differences within a host missed by 0.14 eV, which is 90% of their mean size, though those over 0.2 eV had the right sign in 93% of pairs. The only three in oxides (Ga₂O₃ and ZnO) were all about 0.4 eV too shallow (34 to 71% of their depth). HSE06's gaps of GaN and AlN are 8% too narrow, and the other hybrids' 5 to 16% too wide. Oxides' gaps may be further off.", "relaxation_energies": "Missed. 20 were too large by 0.17 eV on average (53% of the measured mean), as an offset and not a factor, and the other hybrids' were larger still. In GaN about 0.07 eV of that comes from how the measured ones are defined. Changes within a host were good to 28%, and those over 0.1 eV had the right sign in 96% of pairs. Ten phonon energies were 37% too low, largely as they leave out the ions beyond the cell.", "light": "Missed. All 16 energies were too low, by 0.45 eV on average (17%; DD-r²SCAN's missed by 12% and HISS's by 11%) and by up to 1.3 in ZnO, though changes over 0.2 eV within a host all had the right sign. Ten widths in GaN were within 11% on average, but their order was unreliable.", "cross_sections": "Missed badly. 30 of 44 got a value. The 16 that release under three times their relaxation energy were off by a median factor of 10, and by up to 10⁵. The other 14 were off by a median factor of about 6,000, and by up to 10¹⁰ or more, nearly all too low, as were all 7 at attractive centres.", "barriers": "Missed. The cross-sections' own had a value for only 11, which missed by 0.02 eV on average, or as much as their size. Of the 16 classical barriers on the curves, 8 were under 0.1 eV, and the rest were 0.12 to 2.3 eV. So a high barrier or a small cross-section here doesn't show that the real capture is slow."}, "known_error": "A random sample, of 69 levels of 25 defects, was repeated in HSE06 in a cell about twice as large, at one k-point. In gaps over 2 eV the levels moved by 0.3% of the gap on average, the relaxation energies by 1.5% of their mean and the barriers by 5% of theirs. In narrower gaps those were 1.3%, 7% and 27%, the last mostly in a few cases. Cross-sections typically moved under twofold, but at worst by over 10⁵ (in Ge). By the later, fuller set of those repeats, about one in nine distances between the minima, and one in seven Huang–Rhys factors, moved by 10% or more. Searching 26 crossings in all coordinates changed their barriers by about 20% of their mean, and lowered 5 by over 0.1 eV. In a small cell, VASP's HSE06 repeated 172 sums of the two relaxation energies to 0.3% of their mean in the wider gaps, and to 0.5% in the narrower. In one more it ended in another electronic state, and was 55% higher. A barrier that rests on an extended curve is rough. Searching 61 defects again, with three times the random moves, found a lower state at 7 of their 183 stable charges (4%).", "definitions": "Q is the mass-weighted distance along the straight line from the higher charge's minimum (x = 0) to the lower's (x = 1). A charge's relaxation energy is its energy at the other's structure above its own minimum. Its phonon energy is from the cell's curvature along Q about that minimum, and its Huang–Rhys factor counts the phonons in its relaxation. A barrier on the curves is the least classical energy at which the two states meet, with the carrier at its band's edge. Tunnelling or a crossing off the line can make a real activation energy far lower, and a repulsive centre's field adds to it. Marcus's is (released − λ)²/4λ, for the mean relaxation energy λ, where the two are within twofold. A capture is inverted if it releases more than the final charge's relaxation energy. Light's energies are vertical ones, between the level and that band's edge. They're given where they lie in the gap and both charges keep the carrier on the defect, and don't show that it glows. A width is at half height, for a Gaussian. It takes one vibration along the line for all those in the cell, and so is narrower than they would give wherever soft and stiff ones both take part. A cross-section is for direct capture by many phonons alone, into one final structure, and is the coefficient over √(3kT/m), with the density-of-states mass. It leaves out capture through excited or hydrogen-like states, other vibrations, Auger capture and light, so a real one can be far larger. The carrier is taken to be in its band, though many oxides trap holes by themselves. A host's atom between the sites, with an empty site beside it, has sometimes just swung aside by about 1 Å, with its bonds whole. A small v is a vacancy.", "notes_with_values_in_HSE06_unless_they_name_another_method": ["In this host HSE06 traps a hole with no defect, about 0.35 eV from its band's edge. So a defect binds one only by as much as its level is deeper than that.", "Some of these results are doubtful; see the notes after them."], "band_gap_eV": {"HSE06": 5.62, "DD-r²SCAN": 6.33, "HISS": 6.49, "r²SCAN": 4.47}, "level_above_valence_band_eV": {"HSE06": 5.03, "DD-r²SCAN": 5.37, "HISS": 5.57, "r²SCAN": 4.28}, "distance_between_the_minima_u½Å": {"HSE06": 1.57, "DD-r²SCAN": 1.59, "HISS": 1.57, "r²SCAN": 1.47}, "longest_move_of_an_atom_Å": {"HSE06": 0.13, "DD-r²SCAN": 0.13, "HISS": 0.14, "r²SCAN": 0.12}, "part_of_each_relaxation_energy_from_ions_beyond_the_cell_eV": 0.29, "states": [{"charge": -1, "net_spin_μB": 0, "structure_in_HSE06": "One Sr lies on a 7-fold site of Hf, with 8 O at 2.26 to 3.07 Å. One Ta lies on a 7-fold site of Hf, with 7 O at 1.85 to 2.26 Å. Those two atoms are 3.80 Å apart.", "relaxation_energy_eV": {"HSE06": 0.94, "DD-r²SCAN": 0.99, "HISS": 1.05, "r²SCAN": 0.8}, "phonon_energy_meV": {"HSE06": 47, "DD-r²SCAN": 49, "HISS": 51, "r²SCAN": 45}, "Huang_Rhys_factor": {"HSE06": 17.0, "DD-r²SCAN": 18.0, "HISS": 18.0, "r²SCAN": 15.0}}, {"charge": -2, "net_spin_μB": 1, "structure_in_HSE06": "One Sr lies on a 7-fold site of Hf, with 8 O at 2.26 to 3.06 Å. One Ta lies on a 7-fold site of Hf, with 7 O at 1.95 to 2.33 Å. Those two atoms are 3.78 Å apart.", "relaxation_is_a_rough_one_from_an_extended_curve_in": "r²SCAN", "relaxation_energy_eV": {"HSE06": 0.84, "DD-r²SCAN": 0.91, "HISS": 1.0, "r²SCAN": 0.7}, "phonon_energy_meV": {"HSE06": 46, "DD-r²SCAN": 47, "HISS": 50, "r²SCAN": 41}, "Huang_Rhys_factor": {"HSE06": 15.0, "DD-r²SCAN": 17.0, "HISS": 18.0, "r²SCAN": 14.0}}], "electron_capture": {"reaction": "Sr_Hf–Ta_Hf(-1) + e⁻ → Sr_Hf–Ta_Hf(-2)", "centre": "repulsive", "energy_released_eV": {"HSE06": 0.59, "DD-r²SCAN": 0.97, "HISS": 0.93, "r²SCAN": 0.19}, "barrier_rests_on_an_extended_curve_in": "DD-r²SCAN and r²SCAN", "barrier_on_the_curves_eV": {"HSE06": 0.02, "DD-r²SCAN": 0.0, "HISS": 0.0}, "Marcus's_barrier_eV": {"HSE06": 0.03, "DD-r²SCAN": 0.0, "HISS": 0.0, "r²SCAN": 0.11}, "emitted_light_eV": {"DD-r²SCAN": 0.05}, "absorbed_light_that_frees_the_carrier_eV": {"HSE06": 1.53, "DD-r²SCAN": 1.95, "HISS": 1.97, "r²SCAN": 0.98}, "direct_multiphonon_cross_section_at_300_K_cm²": {"HSE06": 2.2e-16, "DD-r²SCAN": 4.7e-16, "HISS": 3.9e-16, "r²SCAN": 1.1e-17}, "its_range_among_the_hybrids_in_decades": 0.3, "in_HSE06": {"coupling_eV_per_u½Å": 0.064, "coupling_taken_at": "Sr_Hf–Ta_Hf(-2)", "Sommerfeld_factor_at_300_K": 0.015, "coefficient_at_300_K_cm³_per_s": 1.9e-09, "cross_section_cm²": {"150 K": 6.7e-17, "450 K": 3.6e-16}, "its_activation_energy_near_300_K_eV": 0.04}}, "hole_capture": {"reaction": "Sr_Hf–Ta_Hf(-2) + h⁺ → Sr_Hf–Ta_Hf(-1)", "centre": "attractive", "energy_released_eV": {"HSE06": 5.03, "DD-r²SCAN": 5.37, "HISS": 5.57, "r²SCAN": 4.28}, "barrier_on_the_curves_eV": {"HSE06": "over 2.5", "DD-r²SCAN": "over 2.5", "HISS": "over 2.5", "r²SCAN": "over 2.5"}, "Marcus's_barrier_eV": {"HSE06": "over 2.5", "DD-r²SCAN": "over 2.5", "HISS": "over 2.5", "r²SCAN": "over 2.5"}, "emitted_light_eV": {"HSE06": 4.09, "DD-r²SCAN": 4.38, "HISS": 4.52, "r²SCAN": 3.48}, "its_width_at_0_K_eV": {"HSE06": 0.55, "DD-r²SCAN": 0.56, "HISS": 0.58, "r²SCAN": 0.52}, "absorbed_light_that_frees_the_carrier_eV": {"DD-r²SCAN": 6.28}, "doubts_on_the_cross_section": "In HSE06 the capture releases over three times its relaxation energy, where one vibration gives far too little, and other routes usually take over. An attractive centre often captures much faster through its hydrogen-like states.", "direct_multiphonon_cross_section_at_300_K_cm²": {"HSE06": "under 1e-24", "DD-r²SCAN": "under 1e-24", "HISS": "under 1e-24", "r²SCAN": "under 1e-24"}, "in_HSE06": {"coupling_eV_per_u½Å": 0.014, "coupling_taken_at": "Sr_Hf–Ta_Hf(-1)", "Sommerfeld_factor_at_300_K": 18.0}}, "agreement_between_methods": {"the_level_lies": {"in the gap's upper half": "HSE06, DD-r²SCAN, HISS and r²SCAN"}, "the_lower_barrier_on_the_curves_is": {"the electron's": "HSE06, DD-r²SCAN, HISS and r²SCAN"}, "the_electron's_capture_is": {"not inverted": "HSE06, HISS and r²SCAN", "inverted": "DD-r²SCAN"}, "the_hole's_capture_is": {"inverted": "HSE06, DD-r²SCAN, HISS and r²SCAN"}, "range_of_λ_among_the_hybrids_as_percent_of_its_mean": 14}, "atoms_in_HSE06": {"orbital_that_takes_the_carrier": "By Löwdin's projections at x = 0.5 and one k-point, which can make like atoms differ, it has 65% on Ta1 (mostly d), and 3% on the half of the atoms that is furthest from the defect.", "bonds_and_near_distances_that_change_most_Å_from_-1_to_-2": ["Zr2–O1 2.194 → 2.043", "O4–Zr3 2.382 → 2.269", "O1–Ta1 1.849 → 1.949", "O4–Ta1 2.046 → 2.136", "O2–Ta1 2.023 → 2.090", "O8–Ta1 2.260 → 2.326"], "columns": "atom | place at x = 0, in Å from the defect's middle | move to x = 1, in Å | moments at x = 0 and 1, in μB | Bader charges likewise", "nearest_atoms": ["Sr1 | -1.37 -1.32 0.03 | 0.02 0.01 0.00 | 0.00 0.01 | 1.60 1.59", "Ta1 | 1.37 1.32 -0.03 | 0.02 -0.01 0.03 | 0.00 0.69 | 3.08 2.67", "O1 | 0.61 -0.17 -0.82 | -0.04 -0.02 -0.12 | 0.00 0.03 | -1.27 -1.33", "O2 | 2.33 2.62 -1.25 | 0.05 0.01 -0.02 | 0.00 0.02 | -1.35 -1.38", "O3 | 1.84 0.32 1.67 | 0.00 0.01 0.05 | 0.00 0.01 | -1.35 -1.36", "O4 | 0.03 2.26 1.20 | -0.08 0.00 0.07 | 0.00 0.03 | -1.37 -1.39", "O5 | 3.12 0.38 -0.66 | 0.00 -0.05 -0.06 | 0.00 0.02 | -1.35 -1.36", "O6 | 2.60 2.66 1.23 | -0.02 0.05 0.04 | 0.00 0.02 | -1.38 -1.39", "O7 | -2.31 0.51 -0.90 | -0.01 -0.01 -0.01 | 0.00 0.00 | -1.35 -1.35", "O8 | -0.24 2.31 -1.27 | -0.02 0.02 -0.01 | 0.00 0.01 | -1.38 -1.38", "O9 | -2.82 -2.52 1.37 | 0.01 0.00 0.00 | 0.00 0.00 | -1.37 -1.37", "O10 | -0.70 -0.36 2.15 | -0.01 -0.01 0.02 | 0.00 0.00 | -1.34 -1.34", "O11 | -0.09 -2.86 -1.36 | -0.01 -0.02 0.01 | 0.00 0.00 | -1.39 -1.39", "O12 | 0.03 -2.83 1.36 | 0.00 0.00 0.00 | 0.00 0.00 | -1.37 -1.37", "Zr1 | 3.66 1.28 -2.55 | -0.01 0.00 0.00 | 0.00 0.02 | 2.73 2.72", "Zr2 | 1.02 -1.41 -2.58 | -0.01 0.04 0.03 | 0.00 0.03 | 2.74 2.72", "Zr3 | -1.66 1.29 2.57 | 0.01 0.02 -0.01 | 0.00 0.01 | 2.72 2.71"]}, "curves_in_HSE06": {"columns": "x | Q in u½Å | the cell's energy in eV above its own minimum, of Sr_Hf–Ta_Hf(-1) | of Sr_Hf–Ta_Hf(-2). Brackets mark a point that the curve leaves out, as one charge's electrons are changing their state there or before it, and a dash one that wasn't obtained.", "points": ["-1.93 | -3.03 | 2.608 | –", "-1.43 | -2.24 | 1.407 | –", "-0.94 | -1.48 | 0.605 | –", "-0.46 | -0.72 | 0.143 | (0.874)", "0.00 | 0.00 | 0.000 | 0.553", "0.25 | 0.39 | 0.041 | 0.327", "0.50 | 0.78 | 0.164 | 0.149", "0.75 | 1.18 | 0.368 | 0.038", "1.00 | 1.57 | 0.652 | 0.000", "1.48 | 2.32 | 1.424 | 0.148", "1.96 | 3.08 | 2.509 | 0.610", "2.45 | 3.83 | 3.915 | 1.412", "2.94 | 4.60 | 5.710 | 2.617"]}, "host_crystal": {"primitive_cell_Å": ["0.0000 5.0511 0.0000", "-0.0077 0.0000 5.0781", "5.2654 0.0000 -0.0080"], "supercell_matrix": [[-2, 1, -1], [1, -2, -1], [-1, -2, 1]], "nearest_image_Å": 12.5, "means_over_directions_in_r²SCAN": {"optical_permittivity": 4.88, "static_permittivity": 23.6, "mean_longitudinal_optical_phonon_meV": 83}, "masses_of_one_band_and_valley_in_HSE06": {"electron": {"density_of_states": 1.8, "harmonic_mean": 1.8}, "hole": {"density_of_states": 2.5, "harmonic_mean": 1.7}}}, "notes_on_the_results": {"notes_with_values_in_HSE06_unless_they_name_another_method": ["When the lowest Sr_Hf–Ta_Hf(-2) was given a hole, it relaxed to a state 0.12 eV above the lowest Sr_Hf–Ta_Hf(-1)."]}, "run_times": ["HSE06 relaxation and search for lower electronic states in our DFT code, 4 runs (144 atoms): 30 to 47 s each on one H100.", "HSE06 in our DFT code: both charges' relaxations, the points of both curves, and the searches for lower electronic states (144 atoms): 308 s on one H100.", "HSE06 relaxation of the perfect supercell, and band edges in the primitive cell, in our DFT code (144 atoms): 24 s on one H200.", "HSE06 electron–phonon couplings with the band edges in our DFT code (144 atoms): 167 s on one H100.", "DD-r²SCAN in our DFT code: both charges' relaxations, the points of both curves, and the searches for lower electronic states (144 atoms): 332 s on one H100.", "DD-r²SCAN relaxation of the perfect supercell, and band edges in the primitive cell, in our DFT code (144 atoms): 24 s on one H200.", "HISS in our DFT code: both charges' relaxations, the points of both curves, and the searches for lower electronic states (144 atoms): 365 s on one H100.", "HISS relaxation of the perfect supercell, and band edges in the primitive cell, in our DFT code (144 atoms): 34 s on one H200.", "r²SCAN in our DFT code: both charges' relaxations, the points of both curves, and the searches for lower electronic states (144 atoms): 789 s on 32 vCPUs (Intel Xeon 6975P-C).", "r²SCAN relaxation of the perfect supercell, and band edges in the primitive cell, in our DFT code (144 atoms): 17 s on 32 vCPUs (AMD EPYC)."]}